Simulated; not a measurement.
{"formula": "Ag4CdSi2S7", "space_group": "Cc", "property": "Pockels effect", "method": {"name": "r²SCAN perturbation theory for χ⁽²⁾, the Raman tensors, the Born charges and the vibrations at Γ, in a clamped cell at 0 K and at low optical frequency", "program": "The DFT code, with our own scripts for combining those by Veithen, Gonze and Ghosez's formula", "known_error": "In our tests on ten bulk crystals with gaps over 1.5 eV in r²SCAN, a main entry was typically 16% from the measured one and 0.6 to 1.3 times it, but three or four times off against films of AlN and GaN, and other entries were rougher."}, "notes": ["r is in Voigt's notation, with x along a, y along b and z normal to both. Symmetry gives the entries that aren't listed, and all change sign in the inverted crystal.", "Each largest value is over all polarisations of the light and directions of the field. The field's sense, which isn't given, is the one that makes r positive, and its parts' signs follow that.", "A field E changes the refractive index n by −n³rE/2.", "The electrons' and the ions' parts are given for the six largest entries only.", "The remaining notes are on the crystal's structure and ground state.", "r²SCAN puts Cu's and Ag's filled d levels too high, so such a compound's gap is typically 0.6 to 1.1 eV too narrow, and can close."], "values": {"largest_r_pm_per_V": 2.84, "largest_n3r_pm_per_V": 42.5, "largest_n3r_over_the_permittivity_along_the_field_pm_per_V": 4.5, "of_the_largest_r": {"light_polarised": "at θ = 72° from z and φ = 0° from x", "field": "at θ = 36° from z and φ = 0° from x", "electrons_part_pm_per_V": 1.7, "ions_part_pm_per_V": 1.14, "clamped_permittivity_along_the_field": 9.45, "vibrations_that_give_most": [{"frequency_cm-1": 145, "part_pm_per_V": 0.34, "kinetic_energy": "48% on S, 24% on Ag and 19% on Si"}]}, "r_pm_per_V": {"r33": 2.49, "r13": -2.48, "r51": -1.84, "r21": 1.81, "r62": 1.77, "r42": 1.03, "r23": 0.6, "r31": -0.58, "r11": -0.58, "r53": -0.5}, "electrons_parts_pm_per_V": {"r33": 1.68, "r13": -0.88, "r51": -0.82, "r21": 0.92, "r62": 0.89, "r42": 0.02}, "ions_parts_pm_per_V": {"r33": 0.81, "r13": -1.61, "r51": -1.03, "r21": 0.89, "r62": 0.87, "r42": 1.01}, "refractive_indices_for_light_polarised": {"along b": 2.405, "at θ = 58° from z and φ = 180° from x": 2.424, "at θ = 32° from z and φ = 0° from x": 2.491}}, "structure": {"cell": {"a": 17.219, "b": 6.712, "c": 10.566, "beta": 93.35}, "sites": [["Ag", "4a", 0, 0.1034, 0], ["Ag", "4a", 0.0675, 0.2875, 0.3618], ["Ag", "4a", 0.219, 0.3033, 0.077], ["Ag", "4a", 0.2705, 0.1688, 0.46], ["Cd", "4a", 0.426, 0.1659, 0.1719], ["Si", "4a", 0.1362, 0.1856, 0.7157], ["Si", "4a", 0.3457, 0.3276, 0.7883], ["S", "4a", 0.0475, 0.3237, 0.8185], ["S", "4a", 0.1088, 0.1121, 0.1717], ["S", "4a", 0.1591, 0.3472, 0.5535], ["S", "4a", 0.2416, 0.1769, 0.8528], ["S", "4a", 0.3173, 0.3661, 0.2633], ["S", "4a", 0.3861, 0.1952, 0.6218], ["S", "4a", 0.4312, 0.2795, 0.9381]], "relaxed_in": "r²SCAN", "starting_structure": "a guess, made by putting other elements into another crystal's structure, and relaxing or resizing it with learned potentials"}, "ground_state": {"method": "r²SCAN", "program": "dft", "energy_above_hull_meV_per_atom": 5, "magnetic_order": "none"}, "notes_on_the_results": {"notes": ["The electrons' response keeps r²SCAN's own gap, which is about 1.7 eV on its k-mesh, though a mesh can miss the band edges. The cell is clamped, as above its acoustic resonances, so the part that a piezoelectric strain adds is left out.", "The product n³r is largest for about the same light and field as r.", "The ratio of n³r to the clamped permittivity along the field is largest for about the same light and field as r."]}, "run_times": {"this_property": ["r²SCAN DFPT Raman tensors and χ⁽²⁾ with their ground state (28 atoms, 48 k-points, 196-point k-mesh for the density and further k-points of its own for the field's response): 26 min on 16 vCPUs (Intel Xeon).", "r²SCAN DFPT Γ-point phonons, permittivity and Born charges with their ground state (28 atoms, 24 k-points, further k-points of its own for the field's response): 5.5 min on 16 vCPUs (AMD EPYC).", "Together these used 8.5 vCPU-hours."]}}